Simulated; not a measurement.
{"formula": "Ba2GdCmO6", "space_group": "Fm-3m", "property": "Mössbauer parameters", "of": {"nucleus": "155Gd"}, "method": {"name": "r²SCAN", "program": "dft", "known_error": "In our tests its isomer shifts missed 17 measured ones by 0.02 mm/s on average, of a range of 0.7."}, "notes": ["The parameters are for atoms at rest. Velocities are for the γ ray of 86.5 keV. The coupling is eQVzz, for the ground level's tabulated quadrupole moment Q of +1270 mb (Stone, IAEA, INDC(NDS)-0833, 2021).", "The isomer shift is against a source in SmPd₃, from the density at the nucleus by a straight line that is fitted to the measured shifts of 17 sites. Thirteen of those sites are in closely related silicides, and none is in an oxide. In our tests on three metals, Vzz was 0.4 to 1.6 times the measured one.", "Spin–orbit coupling is left out, which can move the gradients at and beside Gd and Cm. In our tests it moved some heavy elements' by next to nothing, and Bi's in Bi₂Se₃ by over half.", "The gradients are those of the magnetic state, whose order, uneven filling of the orbitals or slight distortion can give a site a gradient or an asymmetry that the structure's symmetry forbids.", "The remaining notes are on the crystal's structure and ground state.", "Nearly all the compounds of Cm from which the hull is built are copies of like elements' compounds, so a missing competing phase is likelier than usual.", "A partly filled 5f shell has several states in r²SCAN, and a calculation can end in one that is up to 0.1 eV per atom above the lowest, with another gap and another ranking of the magnetic orders.", "The ground state's moments on curium are the spins alone, without the orbital moments that spin–orbit coupling brings. The real moments on curium, and their order, may be quite different, or they may vanish.", "r²SCAN can choose the wrong magnetic order in a metal."], "caution": "Some of these results are doubtful; see the notes after them.", "structure": {"cell": {"a": 8.754}, "sites": [["Ba", "8c", 0.25, 0.25, 0.25], ["Gd", "4a", 0, 0, 0], ["Cm", "4b", 0.5, 0.5, 0.5], ["O", "24e", 0.2552, 0, 0]], "relaxed_in": "r²SCAN", "starting_structure": "a guess, made by putting other elements into another crystal's structure, with its cell estimated from like compounds, by learned potentials and a fit to DFT's volumes"}, "values": {"sites": {"Gd": {"isomer_shift_mm_per_s": 0.3, "quadrupole_coupling_mm_per_s": 2.6, "Vzz_1e21_V_per_m2": 5.9, "asymmetry": 0, "Vzz_axis": "along ⟨100⟩ (towards a neighbouring O)"}}}, "ground_state": {"method": "r²SCAN", "program": "dft", "energy_above_hull_meV_per_atom": 34, "magnetic_order": "antiferromagnetic", "kind_of_order_is_decided_in_this_method": false}, "notes_on_the_results": {"notes": ["At Gd, a coarser mesh of k-points changes the quadrupole coupling by 0.31 mm/s.", "No hyperfine field is given, since in our tests at Eu and Gd its contact part was 3 to 8 times the whole measured field.", "The structure's symmetry would allow no gradient at Gd, but the magnetic order, or a distortion too slight to be shown, breaks that symmetry.", "The remaining notes are on the crystal's structure and ground state.", "The magnetic order is undecided, since the lowest states are too close to rank with confidence.", "In its magnetic order, a distortion strains the crystal by up to 1.2% and shifts atoms by up to 0.04 Å, which is averaged out in the structure that is given.", "r²SCAN puts the filled 5f levels of curium too high and the empty ones too low, which can close a gap. Such salts are usually insulators, so the real crystal may well have a gap."]}, "run_times": {"this_property": ["r²SCAN single point with electric field gradients, 2 runs (40 atoms, spin-polarised): 62 s (100 k-points) and 1.8 min (144 k-points) on 16 vCPUs (Intel Xeon)."]}}